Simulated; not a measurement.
{"formula": "AgScS2", "space_group": "P-3m1", "property": "spin–orbit splittings at the band edges", "method": {"name": "r²SCAN with spin–orbit coupling", "program": "dft", "known_error": "In our tests on 11 semiconductors with no atom heavier than tellurium, r²SCAN's split-off energies were typically 5% under the measured ones (in Carrier and Wei, arXiv:cond-mat/0403409), while its gaps are usually too narrow, and its spin splittings have had only one test against measurement (Sakano et al., arXiv:1205.3005)."}, "notes": ["The bands, and so the gap, were made self-consistent with spin–orbit coupling, with no atom moved.", "The crystal has an inversion, which with time reversal keeps every level twofold, so no band's spins are split.", "The remaining notes are on the crystal's structure and ground state.", "r²SCAN puts Cu's and Ag's filled d levels too high, so such a compound's gap is typically 0.6 to 1.1 eV too narrow, and can close."], "values": {"r²SCAN_gap_without_the_coupling_eV": 1.28, "r²SCAN_gap_with_the_coupling_eV": 1.26, "valence_top_at": "A", "conduction_bottom_at": "L", "valence_spin_splitting_meV": 0, "valence_spin_splitting_coefficient_α_eV_Å": 0, "conduction_spin_splitting_meV": 0, "conduction_spin_splitting_coefficient_α_eV_Å": 0}, "structure": {"cell": {"a": 3.718, "c": 6.434}, "sites": [["Ag", "1a", 0, 0, 0], ["Sc", "1b", 0, 0, 0.5], ["S", "2d", "1/3", "2/3", 0.2739]], "relaxed_in": "r²SCAN", "starting_structure": "a calculated one from the Open Quantum Materials Database"}, "ground_state": {"method": "r²SCAN", "program": "dft", "energy_above_hull_meV_per_atom": 0, "magnetic_order": "none"}, "notes_on_the_results": {"notes": ["Without the coupling, neither edge is a threefold level that lies clear of the other bands, so no split-off energy is given."]}, "run_times": {"this_property": ["r²SCAN+SOC single point with band energies (4 atoms, 144 k-points, with a search for the band edges over many further k-points): 5 s on 4 vCPUs (AMD EPYC)."]}}